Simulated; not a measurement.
{"formula": "CaSnO3", "space_group": "I4/mcm", "property": "band gap", "method": {"name": "HSE06, without phonons or spin–orbit coupling, but for the values that name the coupling", "program": "dft", "known_error": "In our tests on crystals other than halides to which it gave 4 to 6 eV, HSE06 missed 14 measured band gaps by 0.4 eV on average, nearly always too narrow, and 28 edges of absorption by as much, either way."}, "notes": ["The change that spin–orbit coupling makes to the gap is from HSE06 made self-consistent with it.", "Coordinates of k are in the reciprocal axes of the conventional cell."], "values": {"band_gap_eV": 4.05, "gap_type": "direct", "valence_top_at": "Γ", "conduction_bottom_at": "Γ", "least_direct_gap_eV": 4.05, "band_gap_with_spin_orbit_eV": 4.05, "least_direct_gap_with_spin_orbit_eV": 4.05}, "measured": ["Measured on CaSnO3 (Pnma): band gap 4.4 eV (powder, diffuse reflectance).", "Measured on CaSnO3 (orthorhombic perovskite): band gap 4.4 eV.", "Measured on CaSnO3 (orthorhombic perovskite, Pnma): band gap 4.4 eV."], "structure": {"cell": {"a": 5.558, "c": 8.111}, "sites": [["Ca", "4b", 0, 0.5, 0.25], ["Sn", "4c", 0, 0, 0], ["O", "4a", 0, 0, 0.25], ["O", "8h", 0.1776, 0.6776, 0]], "relaxed_in": "r²SCAN", "starting_structure": "a calculated one from the Open Quantum Materials Database"}, "ground_state": {"method": "r²SCAN", "program": "dft", "energy_above_hull_meV_per_atom": 66, "band_gap_eV": 3.11, "band_gap_with_spin_orbit_eV": 3.11, "magnetic_order": "none"}, "notes_on_the_results": {"notes": ["The valence bands are as high at a point near k = (0.2, 0, 1), to within 0.01 eV.", "The remaining notes are on the crystal's structure and ground state.", "The crystal lies 66 meV per atom above another structure of this formula, a measured one (COD 9015404) in space group Pnma."]}, "run_times": {"this_property": ["HSE06 single point with band energies, 2 runs (10 atoms): 8 s (3×3×3 k-mesh, bands at 1 k-point) and 14 s (75 k-points, bands at 6 k-points) on 16 vCPUs (Intel Xeon).", "HSE06+SOC single point with band energies (10 atoms, 3×3×3 k-mesh, bands at 1 k-point): 34 s on 16 vCPUs (Intel Xeon).", "Together these used 15 vCPU-minutes."]}}